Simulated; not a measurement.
{"formula": "Ca4O3F2", "space_group": "C2/m", "property": "elastic stiffness", "method": {"name": "r²SCAN, from the stresses under strains of about 1% with the atoms relaxed, at 0 K", "program": "dft", "known_error": "In our tests of r²SCAN on semiconductors and insulators without moments, the bulk modulus was typically 6% from the measured one (167 crystals), and the shear modulus 4%, mostly too high (57)."}, "notes": ["The constants are the independent ones, in Voigt's notation, with x along a and y in the plane of a and b.", "The first three moduli are a polycrystal's, as Hill's means of Reuss's and Voigt's bounds, and they give the sound speeds and the Debye temperature. The hydrostatic bulk modulus is a single crystal's, in the limit of zero pressure. The minimum conductivity is Cahill's estimate of what vibrations alone would carry in the same solid fully disordered, at high temperature, and isn't the crystal's.", "An elastically stable crystal can still have unstable vibrations.", "The remaining notes are on the crystal's structure and ground state.", "The gap in r²SCAN is typically 20 to 30% too narrow, by our tests."], "values": {"bulk_modulus_GPa": 84.6, "shear_modulus_GPa": 44.9, "young_modulus_GPa": 114, "poisson_ratio": 0.27, "elastically_stable": true, "elastic_constants_GPa": {"C11": 147, "C12": 45.2, "C13": 56.6, "C22": 184, "C23": 41.8, "C33": 148, "C44": 35.0, "C55": 32.4, "C66": 55.6, "C15": -8.8, "C25": -4.9, "C35": -3.7, "C46": -8.8}, "density_g_per_cm3": 2.98, "hydrostatic_bulk_modulus_GPa": 83.9, "bulk_modulus_bounds_GPa": [83.9, 85.2], "shear_modulus_bounds_GPa": [42.7, 47.0], "universal_anisotropy_index": 0.52, "bulk_over_shear_modulus": 1.88, "young_moduli_along_x_y_z_GPa": [119, 166, 123], "linear_compressibilities_along_x_y_z_per_TPa": [4.23, 3.49, 4.2], "longitudinal_sound_speed_km_per_s": 6.96, "transverse_sound_speed_km_per_s": 3.88, "mean_sound_speed_km_per_s": 4.32, "debye_temperature_K": 519, "minimum_lattice_thermal_conductivity_W_per_m_K": 1.3}, "structure": {"cell": {"a": 11.384, "b": 3.371, "c": 8.601, "beta": 123.66}, "sites": [["Ca", "4i", 0.23, 0, 0.2945], ["Ca", "4i", 0.4077, 0, 0.108], ["O", "2a", 0, 0, 0], ["O", "4i", 0.1988, 0, 0.8134], ["F", "4i", 0.3668, 0, 0.6199]], "relaxed_in": "r²SCAN", "starting_structure": "a calculated one from the Alexandria database"}, "ground_state": {"method": "r²SCAN", "program": "dft", "energy_above_hull_meV_per_atom": 75, "magnetic_order": "none"}, "run_times": {"this_property": ["r²SCAN relaxation in a fixed cell for the elastic constants, 9 runs (9 atoms, 144 k-points): from 6 s to 13 s (both of those: 4 steps) on 16 vCPUs (AMD EPYC), summing to 84 s."]}}